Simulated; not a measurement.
{"formula": "AgAlO2", "space_group": "Pna2_1", "property": "refractive index and optical absorption", "method": {"name": "r²SCAN by independent particles, moved to HSE06's gap, without excitons, local fields, phonons or spin–orbit coupling", "program": "dft", "known_error": "In our tests on 54 crystals with direct gaps over 1.2 eV, it missed the refractive index measured below the gap by 3% on average, while Abbe numbers were about a quarter too high, and absorption near the edge was often only half the measured."}, "notes": ["The onsets share the error of HSE06's gap. In our tests on 80 compounds of Cu or Ag, HSE06 missed the measured gap by 0.35 eV on average, and was usually too narrow.", "The remaining notes are on the crystal's structure and ground state.", "A real form can lie above another if it is made at high pressure or temperature. DFT can also misrank two forms, as r²SCAN puts rutile above anatase, and hcp Co above bcc.", "r²SCAN puts Cu's and Ag's filled d levels too high, so such a compound's gap is typically 0.8 to 1.5 eV too narrow, and can close."], "caution": "Some of these results are doubtful; see the notes after them.", "structure": {"cell": {"a": 5.394, "b": 6.969, "c": 5.418}, "sites": [["Ag", "4a", 0.0534, 0.1351, 0], ["Al", "4a", 0.0644, 0.6246, -0.0004], ["O", "4a", 0.0313, 0.5682, 0.3142], ["O", "4a", 0.1216, 0.1735, 0.4353]], "relaxed_in": "r²SCAN", "starting_structure": "a measured one from the Crystallography Open Database"}, "values": {"refractive_index_at_long_wavelengths": 1.89, "electronic_permittivity": 3.56, "refractive_index_at_589_nm": 1.94, "refractive_index_at_589_nm_by_polarisation": {"along a": 1.94, "along b": 1.93, "along c": 1.95}, "birefringence_at_long_wavelengths": 0.01, "birefringence_at_589_nm": 0.016, "abbe_number": null, "onset_of_direct_absorption_at_1_per_μm_eV": 2.89, "onset_above_band_gap_eV": 0.5, "onset_of_direct_absorption_at_10_per_μm_eV": 5.05, "direct_absorption_at_589_nm_per_μm": 0, "efficiency_of_an_ideal_solar_cell_0.5_μm_thick_by_direct_absorption_percent": 5.7}, "measured": ["The measured optical gap is 2.8 ± 0.1 eV, at an unstated temperature, by diffuse reflectance, on a powder, taken here to be of the form with space group Pna2_1 (Ouyang et al., The Journal of Physical Chemistry B, 2006).", "Another published value of the optical gap is 2.95 eV, at an unstated temperature, on a powder, taken here to be of the form with space group Pna2_1 (Ouyang et al., The Journal of Physical Chemistry C, 2008).", "A measured optical gap includes the effect of vibrations, which usually narrow it, by as much as 1 eV in the widest gaps. The exciton's binding lowers it too, and only some calculations include that. It can lie above a calculated one where the gap is indirect or forbidden, or where it is read from a Tauc plot, which depends on the kind of transition that is assumed."], "ground_state": {"method": "r²SCAN", "program": "dft", "energy_above_hull_meV_per_atom": 83, "magnetic_order": "none"}, "notes_on_the_results": {"notes": ["Every transition is moved up by 1.15 eV, which makes the least direct gap 2.64 eV, as in HSE06. The band gap in HSE06 is 2.39 eV, and without phonons nothing is absorbed between the two.", "The transition across r²SCAN's least direct gap, at Γ, is weak: its Kane energy 2|p|²/m is 0.12 eV, as a mean over polarisations (0.37 along a, 0.00 along b and 0.00 along c). The first transition at that point whose mean Kane energy is 1 eV or more lies 2.65 eV higher.", "Some polarisation reaches 1 per μm at 2.79 eV, and at 2.96 eV all of them do, a spread of 0.16 eV. By axis, it is first reached at 2.79 eV along a, 2.96 eV along b and 2.85 eV along c.", "Up to 10 eV, the mean ε₂, smoothed, has peaks of 2.3 at 6.7 eV and 3.6 at 8.8 eV.", "The mean index rises by 0.0537 from 656 to 486 nm, for an Abbe number of 17.5, which doesn't count, since the crystal absorbs at or near those wavelengths.", "Sunlight (AM1.5G) offers 7.7 mA/cm² above the band gap of 2.39 eV, of which a film 500 nm thick on a mirror, with no reflection at its front, absorbs 3.0. With only the radiative loss of a perfect absorber with that gap, a film's efficiency would be 5.7%.", "Spin–orbit coupling, which is left out, narrows the band gap by 0.05 eV, and may move the onsets by as much.", "The remaining notes are on the crystal's structure and ground state.", "The crystal lies 83 meV per atom above another structure of this formula, a measured one (COD 1509232) in space group P6_3/mmc."]}, "run_times": {"this_property": ["HSE06 single point (16 atoms, 90 k-points): 36 s on 16 vCPUs (AMD EPYC).", "r²SCAN single point with independent-particle optics, 2 runs (16 atoms, 96 k-points): 13 s (1 k-point for the optics, 21 empty bands) and 1.9 min (46 empty bands) on 4 vCPUs (AMD EPYC).", "Together these used 18 vCPU-minutes."]}}